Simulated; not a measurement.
{"formula": "MnPt12Zn3", "space_group": "P4/mmm", "property": "plasma frequency and Fermi velocity", "method": {"name": "r²SCAN", "program": "The DFT code and BoltzTraP2 26.3.1", "known_error": "In our tests on 28 metals, its plasma frequencies missed the measured ones by 13% in the median and were mostly too high, most of all in the magnets Fe and FeSn, at 1.7 and 2.6 times the measured."}, "notes": ["BoltzTraP2 interpolated the bands from 3876 irreducible k-points. The sums over the Fermi surface are at 300 K, without spin–orbit coupling. The plasma frequency is Drude's, unscreened. All electrons are taken to have one mean free path λ, which isn't calculated. Correlations that make electrons heavier are left out.", "These are the figures of the magnetic order that is given, and can change much with that order.", "The remaining notes are on the crystal's structure and ground state.", "r²SCAN can give a metal moments that are too large, or that the real one lacks, and can choose the wrong order."], "caution": "The crystal's structure or ground state is in some doubt; see the notes after the results.", "values": {"plasma_frequency_eV": 5.12, "rms_fermi_velocity_1e5_m_per_s": 4.32, "resistivity_times_mean_free_path_1e-16_ohm_m2": 8.98, "lowest_plasma_frequency_eV": 4.54, "highest_plasma_frequency_eV": 5.38, "resistivity_times_mean_free_path_along_best_axis_1e-16_ohm_m2": 8.14, "resistivity_times_mean_free_path_along_worst_axis_1e-16_ohm_m2": 11.3, "spin_polarisation_of_current_percent": -4}, "structure": {"cell": {"a": 3.9, "c": 15.574}, "sites": [["Mn", "1a", 0, 0, 0], ["Pt", "1c", 0.5, 0.5, 0], ["Pt", "1d", 0.5, 0.5, 0.5], ["Pt", "2h", 0.5, 0.5, 0.25], ["Pt", "4i", 0, 0.5, 0.1253], ["Pt", "4i", 0, 0.5, 0.3751], ["Zn", "1b", 0, 0, 0.5], ["Zn", "2g", 0, 0, 0.2513]], "relaxed_in": "r²SCAN", "starting_structure": "a calculated one from the Alexandria database"}, "ground_state": {"method": "r²SCAN", "program": "dft", "energy_above_hull_meV_per_atom": 0, "magnetic_order": "ferromagnetic", "kind_of_order_is_decided_in_this_method": false}, "notes_on_the_results": {"notes": ["The plasma frequency is 5.38 eV in the ab plane and 4.54 along c, with a root mean square of 5.12.", "The resistivity times λ is 8.14 × 10⁻¹⁶ Ω m² in the ab plane and 11.3 along c, with a harmonic mean of 8.98.", "The mean plasma frequency is 3.55 eV for the majority spin and 3.69 eV for the minority spin, which add in squares. In these sums the two spins have 0.41 and 0.38 states per eV and atom, with root-mean-square velocities of 4.15 and 4.50 × 10⁵ m/s. With one relaxation time, the current's spin polarisation is 4%, in favour of the minority spin.", "The remaining notes are on the crystal's structure and ground state.", "The magnetic order is undecided, since the lowest states are too close to rank with confidence."]}, "run_times": {"this_property": ["r²SCAN single point with band energies, 27 runs (16 atoms, 1,152 k-points, spin-polarised): from 41 s (bands at 98 k-points) to 3.4 min (bands at 323 k-points) on 16 vCPUs, summing to 44 min.", "BoltzTraP2, band interpolation and Boltzmann transport, 5 runs (16 atoms, 27 bands): from 6 s (44 irreducible k-points) to 31 s (1,467 irreducible k-points) on 4 vCPUs (AMD EPYC), summing to 73 s.", "BoltzTraP2, band interpolation and Boltzmann transport (16 atoms, 27 bands, 3,876 irreducible k-points): 94 s on 32 vCPUs (AMD EPYC).", "Together these used 13 vCPU-hours."]}}